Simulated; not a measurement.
{"formula": "FeGa5", "space_group": "I4/mcm", "property": "vacancy", "of": {"defect": "Fe vacancy", "charge": 0}, "method": {"name": "r²SCAN supercell, relaxed in a fixed cell", "program": "dft", "known_error": "In 25 pure metals the vacancy's energy was 0.3 eV from the measured one on average and up to 1.1 eV off; no alloy or metallic compound was checked, and of magnetic compounds only two oxides, whose O vacancies were 0.3 and 0.9 eV too high."}, "notes": ["It is in a ferromagnetic supercell of 60 atoms that repeats every 9.5 Å.", "In the compound the chemical potential of Fe is at most its element's, and wherever it is lower, the vacancy costs less by as much.", "The remaining notes are on the crystal's structure and ground state.", "r²SCAN puts the magnetic metals Cr, Fe and Co too low in energy beside many of their compounds, so one that has been made can seem unstable, most of all where that element is among its competing phases.", "r²SCAN can give a metal moments that are too large, or that the real one lacks, and can choose the wrong order."], "structure": {"cell": {"a": 6.342, "c": 9.541}, "sites": [["Fe", "4a", 0, 0, 0.25], ["Ga", "4c", 0, 0, 0], ["Ga", "16l", 0.1523, 0.6523, 0.1458]], "relaxed_in": "r²SCAN", "starting_structure": "a guess, made by putting other elements into another crystal's structure, and relaxing or resizing it with learned potentials"}, "values": {"formation_energy_with_its_atom_put_in_its_element_eV": 1.02, "the_same_with_no_atom_moved_eV": 1.2, "element_as": "ferromagnetic bcc Fe (space group Im-3m)", "change_of_net_moment_muB": -2.3}, "ground_state": {"method": "r²SCAN", "program": "dft", "energy_above_hull_meV_per_atom": 57, "magnetic_order": "ferromagnetic"}, "notes_on_the_results": {"notes": ["Relaxing moves the nearest atoms: 10 Ga by between 0.19 Å inwards and 0.05 Å outwards.", "A learned potential (PET-OMat) gave DFT its first guess, and found no other low minimum by pushing the atoms around this vacancy."]}, "run_times": {"this_property": ["The learned potential PET-OMat, relaxations of a supercell with a vacancy (59 atoms, 1 defect position): 45 s on 16 vCPUs (AMD EPYC).", "r²SCAN relaxation in a fixed cell, 2 runs (3×3×3 k-mesh, spin-polarised, 4 steps): 75 s (59 atoms) and 92 s (60 atoms) on 16 vCPUs (AMD EPYC).", "r²SCAN single point, 3 runs (spin-polarised): from 67 s (59 atoms, 3×3×3 k-mesh) to 4.7 min (59 atoms, 160 k-points) on 16 vCPUs (AMD EPYC), summing to 7.6 min.", "r²SCAN single point (12 atoms, 135 k-points, spin-polarised): 16 s on 4 vCPUs (AMD EPYC).", "Together these used 3.0 vCPU-hours.", "Its runs, timed or not, include those on the perfect crystal, but not any shared ones behind its element's energy."]}}